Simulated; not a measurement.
{"formula": "TlUO3", "space_group": "Pm-3m", "property": "magnetic ordering temperature, exchange couplings and magnons", "method": {"name": "r²SCAN+U (U = 1 eV on uranium) fit to collinear orders' energies, with a classical Monte Carlo", "program": "The DFT code and UppASD 6.0.2", "known_error": "Our tests had too few crystals with such spins to give its error."}, "notes": ["The couplings are from the energies of collinear orders, with the relaxed crystal held. 14 runs were made, in cells of up to 20 atoms. The k-meshes have 30 to 64 points.", "The Curie–Weiss temperature is much rougher than an ordering temperature, and can have the wrong sign where couplings compete.", "With the same couplings, quantum spins S would have mean-field and Curie–Weiss temperatures (S + 1)/S times as large as these classical ones.", "With a U the couplings and magnons may still be too strong. Classical spins order too low, which can hide that in the temperature.", "The remaining notes are on the crystal's structure and ground state.", "The ground state's moments on uranium are the spins alone, without the orbital moments that spin–orbit coupling brings. The real moments on uranium, and their order, may be quite different, or they may vanish.", "In our tests on UO₂, CeO₂ and CeF₃, the gap in r²SCAN+U was about 1 to 3 eV too narrow (against the measured gaps in Chen and Kaltsoyannis, J. Phys. Chem. C 126, 11426, 2022; Lukens et al., Chemical Science, 2023; and Itoh et al., Journal of Luminescence, 2009).", "With spin–orbit coupling a gap in r²SCAN+U is usually too narrow, so it needn't be nearer the real one than the gap without.", "r²SCAN+U can choose the wrong magnetic order, or give one to a crystal that really has none."], "caution": "Some of these results are doubtful; see the notes after them.", "structure": {"cell": {"a": 4.334}, "sites": [["Tl", "1a", 0, 0, 0], ["U", "1b", 0.5, 0.5, 0.5], ["O", "3c", 0, 0.5, 0.5]], "relaxed_in": "r²SCAN+U (U = 1 eV on uranium)", "starting_structure": "a calculated one from the Materials Project"}, "values": {"neel_temperature_K": null}, "ground_state": {"method": "r²SCAN+U", "program": "dft", "energy_above_hull_meV_per_atom": 0, "magnetic_order": "antiferromagnetic"}, "notes_on_the_results": {"notes": ["Because of the f moments of U, none of the figures below is given as a value.", "They are fitted to E = −Σ J e·e over pairs of unit vectors, so a positive J favours parallel spins. There are 4 couplings, out to 8.7 Å, which take in those of longer bonds. The fit misses the energies by 0.01 meV per spin, where those energies span 15 meV per spin. The spins are U 1.0 μB, by the orders' net moments. Spin–orbit coupling is left out, and the functional describes the f moments of U badly, so what follows may be far from the truth.", "The chief couplings in meV, each with the first atom's number of such neighbours and how their spins lie: U–U −2.47 (6 at 4.33 Å, opposed), −0.05 (12 at 6.13 Å, parallel), −0.04 (8 at 7.51 Å, opposed), −0.01 (6 at 8.67 Å, parallel).", "All of one atom's couplings add up to: U +14.5 meV. In such a sum each counts as positive where it favours this order. In the model, parallel spins lie 15 meV per spin above this order, with the structure held.", "In the model this order is stable against every small turn, so no spiral, canting or other order lies lower.", "In a classical Monte Carlo (UppASD) it orders at 40 K, against 56 K in mean field. The Curie–Weiss temperature is −61 K for these classical spins.", "Magnons, by UppASD's linear spin-wave theory without anisotropy: their band is 29 meV wide, and long waves travel at 11 km/s."]}, "run_times": {"this_property": ["r²SCAN+U single point, 14 runs (spin-polarised): from 11 s (10 atoms, 4×4×4 k-mesh) to 1.9 min (20 atoms, 30 k-points) on 4 vCPUs (Intel Xeon), summing to 12 min.", "UppASD, classical Heisenberg Monte Carlo temperature scan with the model's ground state and spin waves (2 spins and 32 couplings per cell, supercells of some thousands of spins): 17 s on 16 vCPUs (Intel Xeon).", "Together these used 54 vCPU-minutes."]}}